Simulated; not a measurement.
{"formula": "AgAsSe2", "space_group": "R-3m", "property": "quasiparticle band gap", "method": {"name": "G₀W₀ from HSE06 with the DFT code's correction for the incomplete basis, without phonons or spin–orbit coupling, but for the values that name the coupling", "program": "The DFT code, with the basis correction from", "known_error": "In our tests on 27 compounds of Ag, G₀W₀ from HSE06 with the basis correction and the self-energy's diagonal alone missed 14 measured band gaps by 0.3 eV on average (by 11% in the median) and by 0.8 at worst, and was too wide in 13 and too narrow in 1. It lay from 0.01 eV above to 1.25 eV above the 13 measured optical gaps, which excitons can lower, and differed from them by 20% in the median. Spin–orbit coupling was included in 1 of those tests."}, "notes": ["For the gap with spin–orbit coupling, each band edge is moved as the coupling moves it in r²SCAN.", "Coordinates of k are in the reciprocal axes of the conventional cell.", "The remaining notes are on the crystal's structure and ground state.", "A real form can lie above another if it is made at high pressure or temperature. DFT can also misrank two forms, as r²SCAN puts rutile above anatase, and hcp Co above bcc."], "caution": "Some of these results are doubtful; see the notes after them.", "values": {"band_gap_eV": 0.4, "gap_type": "indirect", "valence_top_at": "near k = (0.21, 0.21, 0)", "conduction_bottom_at": "zone-boundary point k = (0, 0, 1.5)", "least_direct_gap_eV": 1.19, "least_direct_gap_at": "near k = (0, 0.18, 0.19)", "numerical_error_eV": 0.25, "quasiparticle_weight_at_valence_top": 0.78, "quasiparticle_weight_at_conduction_bottom": 0.79, "gap_between_the_same_states_in_HSE06_eV": 0.38, "gap_between_the_same_states_with_bare_exchange_eV": 4.5, "band_gap_with_spin_orbit_eV": 0.39, "least_direct_gap_with_spin_orbit_eV": 1.17}, "measured": ["Measured on AgAsSe2 (rocksalt (B1), Fm-3m): band gap 0.9 eV."], "structure": {"cell": {"a": 3.893, "c": 19.609}, "sites": [["Ag", "3a", 0, 0, 0], ["As", "3b", 0, 0, 0.5], ["Se", "6c", 0, 0, 0.2455]], "relaxed_in": "r²SCAN", "starting_structure": "a measured one from the Crystallography Open Database"}, "ground_state": {"method": "r²SCAN", "program": "dft", "energy_above_hull_meV_per_atom": 69, "band_gap_eV": 0.11, "magnetic_order": "none"}, "notes_on_the_results": {"notes": ["In r²SCAN the conduction-band bottom is at a point near k = (0, 0.18, 0.35), where G₀W₀'s band is too near its own bottom to tell which is lower.", "On 196 k-points, with the screening and the empty bands cut off at 100 eV, G₀W₀'s gap is an unconverged 0.21 eV between the final edge states. Extrapolating the mesh, from 64 and 196 points, changes that by −0.02 eV. The DFT code's own correction for the incomplete basis, taken from two further runs on that finer mesh, one without it and one with it and with the program's own choice of bands and screening cutoff, changes it by +0.21 eV. An edge lies between the mesh's points, where the correction is interpolated. The numerical error is about ±0.25 eV, mostly from the basis. The basis's share of that error isn't measured for this crystal, but is taken as 40% of the correction, and at least 0.25 eV.", "The compact d levels of Ag converge very slowly with the basis in GW, so where they form a band edge, the gap rests on the DFT code's correction for that basis, and may be off by a few tenths of an eV.", "Spin–orbit coupling changes r²SCAN's gap by under 0.02 eV.", "As is usual, this G₀W₀ takes only the self-energy's diagonal, and linearises the quasiparticle equation. The weights Z are from the runs without the basis correction.", "The DFT code gives the quasiparticle levels and their correction for the basis, and our own scripts extrapolate them in k-points and interpolate them onto a denser mesh of k-points.", "The remaining notes are on the crystal's structure and ground state.", "The crystal lies 69 meV per atom above another structure of this formula, one built by analogy with a form of AgAsS₂, in space group R-3."]}, "run_times": {"this_property": ["G₀W₀@HSE06 quasiparticle energies with their ground state (4 atoms, 64 k-points, 228 bands, 100 eV screening cutoff): 18 s on 4 vCPUs (AMD EPYC).", "G₀W₀@HSE06 quasiparticle energies with their ground state (4 atoms, 196 k-points, 228 bands, 100 eV screening cutoff): 19 s on 16 vCPUs (AMD EPYC).", "r²SCAN single point with band energies, 2 runs (4 atoms, 256 k-points): 6 s (bands at 5 k-points) and 7 s (bands at 34 k-points) on 4 vCPUs.", "G₀W₀@HSE06 quasiparticle energies without the basis correction, with their ground state (4 atoms, 196 k-points, 228 bands, 100 eV screening cutoff): 2.0 min on 4 vCPUs (Intel Xeon).", "G₀W₀@HSE06 quasiparticle energies with the basis correction, with their ground state (4 atoms, 196 k-points, 163 bands, 100 eV screening cutoff): 1.9 min on 4 vCPUs (Intel Xeon).", "r²SCAN+SOC single point with band energies (4 atoms, 196 k-points, with a search for the band edges over many further k-points): 6 s on 16 vCPUs (AMD EPYC).", "Together these used 24 vCPU-minutes."]}}